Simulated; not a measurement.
{"step": "a step that breaks Ge83–Si92, Hf140–S290 and S290–H292 and forms Si91–H292 and Si92–S290, which the search gave in place of Si• + H₂S → Si–SH + H", "site": "a dangling bond on Si, backed by one Ge, one O and one Si", "place": "0.7 Å into the Si₀.₅Ge₀.₅ from interface 1, the upper (001) face of Si₀.₅Ge₀.₅ under SiO₂", "stack": "HfO₂/SiO₂ on Si₀.₅Ge₀.₅(001)", "model": "The clean cell has 289 atoms and is 10.9 × 10.9 Å in the plane. It repeats 16 Å of Si₀.₅Ge₀.₅, 6 Å of amorphous SiO₂, 10 Å of amorphous HfO₂ and 6 Å of amorphous SiO₂, with no vacuum. The cell is a periodic stack of 16 Å of Si₀.₅Ge₀.₅(001), at Si's r²SCAN lattice in the plane, and 10 Å of amorphous HfO₂, of about 9.5 g/cm³, with 6 Å of amorphous SiO₂ between them on each side. The alloy is ordered, and its outermost plane on each face is all Si. The channel's two faces have 24 Si–O and 4 Si–H bonds, and 2 Si–Si between their own atoms. The film has just enough oxygen to close every shell. The learned potentials NEP89 and PET-MAD melted the film and cooled it over about 160 ps, with restraints that kept the faces' chosen bonds, the layers and a small dipole, and kept it from crystallising. It was chosen from several such quenches for a clean gap and a weak field in the channel, in r²SCAN, as HfO₂/SiO₂ on Si(001), whose elements were then changed. r²SCAN made and undid 12 defects in it, to let it settle, and relaxed its atoms and its period. A real interface has many local structures, and this is only one model.", "method": "Plane-wave PAW DFT in our DFT code, with waves that fade out about a cutoff of 510 eV and end at 561, the one k-point (¼, ¼, ¼) and 0.01 eV of Gaussian smearing. A model of springs sketched routes for this step, with its possible partners and the sides from which they meet. PET-MAD and another learned potential followed those, and proposed 8 routes. The meta-GGA r²SCAN took a single point at each one's top, and relaxed the ends of each, with all atoms free in a fixed lattice. It ran a climbing-image nudged elastic band of five inner images on 3 of them, and the one with about the lowest top is given, with a preference for the named bonds and for low ends. The screened hybrid HSE06 then relaxed that route's ends and band again. The values in the double range-separated hybrid HISS and the long-range corrected hybrid LC-ωPBE are single points on HSE06's structures. The values in r²SCAN+rVV10 and the GGA RPBE are single points on r²SCAN's structures. The periodic images of each stage's fitted dipole are removed by this study's own model of layered dielectrics. Every functional's start, top and end were solved with a search for lower electronic states. This is one step at one site of one model, and another mechanism can be lower. The energies have no vibrations, tunnelling or temperature.", "known_errors": "Against 10 measured activation energies of H₂'s reaction with dangling bonds and of the H's loss, with zero-point terms, HSE06 was 0.35 eV off on average (16% of their size). That missed our marks, but beat predicting no change between like cases. The others' mean misses were: HISS 0.36 eV (17%), r²SCAN 0.39 eV (18%). At the Si and Ge of a channel, its barriers counted from H₂ in the gas were on average 0.33 eV too low (21%), and its energies to free an H atom 0.48 eV too high (18%). Some of the measured barriers count from H₂ dissolved in the oxide, which could move that first error by 0.1 eV (6%) either way. Those are all in Si, SiGe, SiC or SiO₂, and no other material's, passivant's or step's energy was checked. In 162 cases drawn at random, a wider search from another seed found a top over 0.1 eV lower in r²SCAN for 11, by up to 1.05 eV (65% of its barrier). In 124 cases, VASP's r²SCAN barrier on the same structures differed by 0.01 eV on average (0.9%). A site alone was relaxed once from the clean stack's structure, with no search for lower forms. ", "notes": ["The path was begun for the named step, so a more direct one between these ends can be much lower.", "In HSE06 and r²SCAN the step between the relaxed ends differs from its name, as Ge83–Si92 also breaks, Si92–S290 also forms and Si91–S290 is parted at both ends.", "In HSE06 and r²SCAN the H that is given off ends bonded to Si91, and not as a free atom."], "conventions": "The reaction energy is the end's less the start's. Each is this route's own local minimum, with the reactants or the products side by side, and their lowest form can lie well under it. Atoms keep their numbers in the clean stack, but for added ones and the site's own H, which follow those, and z runs across the layers. Each near atom is given in one periodic image, so a bond may cross the cell's edge. An IAO charge is an atom's charge in our DFT code's intrinsic atomic orbitals.", "bonds_in_HSE06": {"broken": ["Ge83–Si92", "Hf140–S290", "S290–H292"], "formed": ["Si91–H292", "Si92–S290"]}, "barrier_eV": {"HSE06": 1.96, "HISS": 2.01, "LC-ωPBE": 2.04, "r²SCAN": 1.9, "r²SCAN+rVV10": 1.89, "RPBE": 2.07}, "reverse_barrier_eV": {"HSE06": 1.84, "HISS": 1.81, "LC-ωPBE": 1.68, "r²SCAN": 1.85, "r²SCAN+rVV10": 1.83, "RPBE": 2.13}, "reaction_energy_eV": {"HSE06": 0.11, "HISS": 0.2, "LC-ωPBE": 0.36, "r²SCAN": 0.05, "r²SCAN+rVV10": 0.06, "RPBE": -0.06}, "eV over the neutral dangling bond alone and H₂S in the gas": {"start": {"HSE06": -0.74, "HISS": -0.84, "LC-ωPBE": -0.79, "r²SCAN": -0.99, "r²SCAN+rVV10": -1.33, "RPBE": -0.21}, "top": {"HSE06": 1.22, "HISS": 1.17, "LC-ωPBE": 1.25, "r²SCAN": 0.91, "r²SCAN+rVV10": 0.56, "RPBE": 1.85}, "end": {"HSE06": -0.62, "HISS": -0.64, "LC-ωPBE": -0.42, "r²SCAN": -0.94, "r²SCAN+rVV10": -1.27, "RPBE": -0.27}}, "agreement_of_the_functionals": {"spread_of_the_barrier": "0.18 eV, or 9% of HSE06's barrier", "all_give_the_reaction_energy_one_sign": false}, "paths": {"HSE06": {"distance_along_it_angstrom": [0.0, 3.22, 6.76, 10.28, 13.15, 15.91, 18.72], "uncorrected_energy_eV": [0.0, 0.43, 1.52, 1.95, 0.82, 0.19, 0.1], "lengths_angstrom": {"Ge83–Si92": [2.36, 2.36, 2.36, 2.37, 2.51, 3.26, 3.26], "Si91–S290": [6.75, 6.34, 4.62, 3.03, 4.57, 6.41, 6.61], "Si91–H292": [6.6, 5.66, 3.35, 1.54, 1.48, 1.48, 1.48], "Si92–S290": [4.11, 4.39, 3.88, 2.87, 2.17, 2.2, 2.21], "Hf140–S290": [2.72, 2.91, 4.84, 6.79, 5.19, 3.59, 3.63], "S290–H292": [1.34, 1.35, 1.35, 1.8, 3.28, 5.08, 5.32]}}, "r²SCAN": {"distance_along_it_angstrom": [0.0, 3.25, 6.8, 10.0, 12.51, 15.01, 17.59], "uncorrected_energy_eV": [0.0, 0.47, 1.53, 1.89, 0.7, 0.3, 0.04], "lengths_angstrom": {"Ge83–Si92": [2.36, 2.36, 2.36, 2.38, 2.5, 3.13, 3.26], "Si91–S290": [6.73, 6.3, 4.56, 3.17, 4.43, 6.13, 6.64], "Si91–H292": [6.59, 5.56, 3.3, 1.58, 1.48, 1.48, 1.48], "Si92–S290": [4.11, 4.4, 3.85, 2.79, 2.18, 2.21, 2.23], "Hf140–S290": [2.72, 2.93, 4.9, 6.59, 5.29, 3.86, 3.54], "S290–H292": [1.35, 1.35, 1.35, 1.74, 3.13, 4.81, 5.34]}}}, "hydrogen's_vibrations_in_r²SCAN": {"moving_atoms_with_all_others_held": ["H292"], "harmonic_modes_per_cm": {"start": [486, 826, 2627], "top": [335, 572, 1381], "end": [673, 791, 2197]}, "note": "The top's unstable mode needs atoms that are held here, so it isn't among these, and the top's zero-point term keeps a mode too many.", "zero_point_energy_to_add_eV": {"barrier": {"H": -0.102, "D": -0.072}, "reverse_barrier": {"H": -0.085, "D": -0.06}, "reaction_energy": {"H": -0.017, "D": -0.012}}}, "rates": {"about": "Estimates as (kT/h) exp(−barrier/kT), with any zero-point term above, and with no entropy or tunnelling. They are for atoms that already lie as at that end, so the supply of a reactant isn't in them. A barrier under 0.15 eV has none, nor has a path with no top between its ends, or an end that is held or that lies over a dip. The isotope ratio is from the harmonic partition functions of the modes above. An error of 0.1 eV is a factor of 18 at 125 °C, and of 6 at 400 °C.", "forward at 125 °C": {"log10_per_second": {"HSE06": -10.6, "HISS": -11.2, "LC-ωPBE": -11.6, "r²SCAN": -9.8, "r²SCAN+rVV10": -9.7, "RPBE": -12.0}, "spread_in_decades": 2.3, "rate_over_that_with_D_for_every_moving_H": 2.1}, "forward at 400 °C": {"log10_per_second": {"HSE06": -0.8, "HISS": -1.1, "LC-ωPBE": -1.4, "r²SCAN": -0.3, "r²SCAN+rVV10": -0.2, "RPBE": -1.6}, "spread_in_decades": 1.4, "rate_over_that_with_D_for_every_moving_H": 1.4}, "reverse at 125 °C": {"log10_per_second": {"HSE06": -9.3, "HISS": -8.9, "LC-ωPBE": -7.3, "r²SCAN": -9.4, "r²SCAN+rVV10": -9.2, "RPBE": -13.0}, "spread_in_decades": 5.7, "rate_over_that_with_D_for_every_moving_H": 1.8}, "reverse at 400 °C": {"log10_per_second": {"HSE06": 0.0, "HISS": 0.2, "LC-ωPBE": 1.2, "r²SCAN": -0.1, "r²SCAN+rVV10": 0.1, "RPBE": -2.2}, "spread_in_decades": 3.4, "rate_over_that_with_D_for_every_moving_H": 1.3}}, "electrons_in_HSE06": {"gap of Si₀.₅Ge₀.₅, eV": 0.74, "start": {"iao_charges": {"S290": -0.02, "H291": 0.15, "H292": 0.15, "Si91": 0.54}, "hirshfeld_spins": {"Si91": 0.55}, "localised orbitals over the valence edge of Si₀.₅Ge₀.₅": [{"eV": -0.53, "spin": "up", "filling": 1.0, "largest_shares": {"Si91": 0.37, "Ge81": 0.08, "Si88": 0.07}}, {"eV": 1.08, "spin": "down", "filling": 0.0, "largest_shares": {"Si91": 0.2, "Si88": 0.06, "Ge81": 0.04}}]}, "top": {"iao_charges": {"S290": -0.2, "H291": 0.13, "H292": -0.06, "Si91": 0.72}, "hirshfeld_spins": {"S290": 0.48, "Si91": 0.15}, "localised orbitals over the valence edge of Si₀.₅Ge₀.₅": [{"eV": 0.59, "spin": "down", "filling": 0.0, "largest_shares": {"S290": 0.35, "H292": 0.14, "Si91": 0.09, "H291": 0.05}}]}, "end": {"iao_charges": {"S290": -0.33, "H291": 0.14, "H292": -0.1, "Si91": 0.69}, "hirshfeld_spins": {"Ge83": 0.39, "Si92": 0.06}, "localised orbitals over the valence edge of Si₀.₅Ge₀.₅": [{"eV": 0.55, "spin": "down", "filling": 0.0, "largest_shares": {"Ge83": 0.31, "Si92": 0.06, "Si89": 0.05}}]}}, "ends_in_HSE06": {"start": [{"atom": "S290", "bonds_angstrom": {"H292": 1.344, "H291": 1.345, "Hf140": 2.721}, "bond_angles_degrees": [93.3, 93.8, 95.8]}, {"atom": "H291", "bonds_angstrom": {"S290": 1.345}}, {"atom": "H292", "bonds_angstrom": {"S290": 1.344}}, {"atom": "Si91", "bonds_angstrom": {"O97": 1.66, "Si88": 2.328, "Ge81": 2.35}, "bond_angles_degrees": [107.0, 107.3, 112.0]}], "end": [{"atom": "S290", "bonds_angstrom": {"H291": 1.343, "Si92": 2.21}, "bond_angles_degrees": [92.6]}, {"atom": "H291", "bonds_angstrom": {"S290": 1.343}}, {"atom": "H292", "bonds_angstrom": {"Si91": 1.477}}, {"atom": "Si91", "bonds_angstrom": {"H292": 1.477, "O97": 1.662, "Si88": 2.325, "Ge81": 2.334}, "bond_angles_degrees": [107.6, 107.6, 108.1, 109.8, 110.8, 112.9]}]}, "near_atoms_in_HSE06_angstrom": {"start": {"H292": [5.18, 2.32, 2.04], "Si91": [-0.65, -0.56, -1.07], "S290": [4.09, 2.27, 2.82], "H291": [3.71, 3.52, 2.52], "O129": [-1.37, 0.14, 1.82], "O97": [-1.75, -1.7, -0.55], "O272": [0.49, -1.81, 1.92], "Si217": [-0.96, -1.29, 2.5], "Ge81": [0.92, -1.68, -2.4], "Si88": [-1.83, 1.04, -2.28], "Si175": [-1.67, 1.72, 2.05], "O205": [-0.26, 2.5, 2.09], "O107": [-2.57, 2.28, 0.8], "O101": [2.49, -2.51, 0.27], "O103": [1.86, 2.94, 0.53], "Si275": [0.67, 3.62, 1.41], "Si92": [2.63, 3.02, -0.95], "Si94": [-2.85, -2.85, -0.97], "O99": [-4.48, 1.02, -0.36], "Ge83": [0.97, 3.84, -2.43], "O106": [4.52, -0.35, 0.64], "O214": [1.39, 4.48, 2.58], "Si254": [1.48, -5.01, 3.42], "O169": [5.39, -0.3, 3.19], "Si93": [4.42, 4.66, -0.96], "H104": [4.65, 5.14, 0.43], "O173": [3.57, 2.45, 5.92], "O241": [2.36, -5.2, 4.76], "O139": [-5.14, 0.84, 5.4], "O201": [-4.78, 4.36, 3.89], "Hf140": [5.36, 3.01, 5.11]}, "top, those over 0.1 Å from the start": {"H292": [0.0, 0.0, 0.0], "Si91": [-0.74, -0.67, -1.18], "S290": [1.73, 0.52, 0.11], "H291": [1.49, 0.84, 1.4], "O101": [2.56, -2.62, 0.3], "O103": [2.03, 3.32, 0.65], "Si275": [0.68, 3.73, 1.48], "Si92": [2.68, 3.04, -0.86], "O99": [-4.38, 0.97, -0.38], "O106": [4.62, -0.39, 0.63], "O214": [1.22, 4.54, 2.76], "Si254": [1.46, -4.94, 3.51], "H104": [4.76, 5.19, 0.42], "O173": [3.58, 2.48, 5.79], "Hf140": [5.43, 3.04, 5.21]}, "end, those over 0.1 Å from the start": {"H292": [0.12, 0.08, 0.0], "S290": [4.56, 2.54, 1.59], "H291": [4.92, 3.83, 1.68], "O103": [1.76, 3.0, 0.52], "Si92": [3.25, 2.93, -0.16], "O99": [-4.34, 0.86, -0.43], "Ge83": [1.01, 3.71, -2.39], "Si93": [4.57, 4.82, -0.9], "H104": [4.98, 5.51, 0.36], "O173": [3.54, 2.43, 5.81]}}, "other_routes_in_r²SCAN": ["Its top lies 0.14 eV over the given one's, and in it Si91–S290 doesn't change as named.", "Its top lies 0.14 eV over the given one's, and in it Si91–S290 doesn't change as named."], "run_times": ["r²SCAN relaxation in our DFT code (289 atoms): 192 s on 16 vCPUs (AMD EPYC).", "r²SCAN single point with a search for lower states in our DFT code, 2 runs (288 to 289 atoms): 291 to 392 s each on 32 vCPUs (AMD EPYC, Intel Xeon).", "sketches of the reaction's routes from a model of springs: 5 s on 2 vCPUs (AMD EPYC).", "searches for saddles and their ends with a learned potential, and not DFT (291 atoms): 115 s on one shared H100.", "r²SCAN single point in our DFT code, 8 runs (291 atoms): 101 to 341 s each on 32 vCPUs (AMD EPYC, Intel Xeon).", "r²SCAN relaxation of a reaction's end in our DFT code, 17 runs (288 to 291 atoms): 216 to 1,323 s each on 32 vCPUs (AMD EPYC, AMD EPYC 9755, Intel Xeon).", "search of the reaction's routes with the learned potential PET-MAD (291 atoms): 848 s on 16 vCPUs (AMD EPYC).", "r²SCAN elastic band in our DFT code, 3 runs (291 atoms): 202 to 321 s each on one H100.", "r²SCAN single point with a search for lower states in our DFT code, 3 runs (291 atoms): 22 to 27 s each on one H100.", "HSE06 relaxation in our DFT code (289 atoms): 46 s on one H200.", "HSE06 single point with a search for lower states in our DFT code (289 atoms): 80 s on one H200.", "HSE06 relaxation of a reaction's end in our DFT code, 2 runs (291 atoms): 55 to 73 s each on one H100.", "HSE06 elastic band in our DFT code (291 atoms): 808 s on one H100.", "HSE06 single point with a search for lower states in our DFT code, 3 runs (291 atoms): 75 to 114 s each on one H100.", "HSE06 relaxation of a reaction's end in our DFT code (288 atoms): 1,585 s on 32 vCPUs (Intel Xeon).", "HSE06 single point with a search for lower states in our DFT code (288 atoms): 1,108 s on 60 vCPUs (AMD EPYC).", "HISS single point with a search for lower states in our DFT code, 3 runs (291 atoms): 92 to 98 s each on one H100.", "HISS single point with a search for lower states in our DFT code (289 atoms): 98 s on one H200.", "HISS single point with a search for lower states in our DFT code (288 atoms): 4,106 s on 60 vCPUs (Intel Xeon).", "RPBE single point with a search for lower states in our DFT code, 3 runs (291 atoms): 19 to 23 s each on one H100.", "RPBE single point with a search for lower states in our DFT code, 2 runs (288 to 289 atoms): 175 to 307 s each on 32 vCPUs (Intel Xeon).", "r²SCAN+rVV10 single point with a search for lower states in our DFT code, 3 runs (291 atoms): 22 to 26 s each on one H100.", "r²SCAN+rVV10 single point with a search for lower states in our DFT code, 2 runs (288 to 289 atoms): 162 to 554 s each on 32 vCPUs (AMD EPYC).", "LC-ωPBE single point with a search for lower states in our DFT code, 4 runs (289 to 291 atoms): 169 to 208 s each on one H100.", "LC-ωPBE single point with a search for lower states in our DFT code (288 atoms): 4,476 s on 60 vCPUs (AMD EPYC).", "r²SCAN displacements of hydrogen in our DFT code, 3 runs (291 atoms): 450 to 740 s each on 32 vCPUs (AMD EPYC, Intel Xeon)."]}